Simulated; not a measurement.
{"step": "Mo(NH3)I2* → MoI2* + NH3*", "face": "β-Mo₂N(001)", "about": "Part of a network of reactions for the thermal atomic layer deposition of Mo2N on itself. The slab was cut from the crystal at rev-vdW-DF2's lattice (a = 4.244, c = 7.987 Å), and is 10.3 Å thick, with its lowest 67% of atoms held and Mo and N outermost. In rev-vdW-DF2 it had the lowest surface energy of 12 endings with the film's own formula, of 8 low-index faces that aren't polar, each in its smallest cell. In rev-vdW-DF2's tests of this slab with Cl, CO and an adatom, a finer k-mesh than the energies' moved an energy of adsorption by up to 0.03 eV (1.3%), a wider cell (where the site was the same) by 0.01 eV (0.4%), and more held layers by 0.01 eV (0.6%), where the percentages are of those energies' mean size. In rev-vdW-DF2 3.5% of the bulk crystal's phonon modes are imaginary, down to 125i cm⁻¹, so it may distort, though this slab didn't. By that functional's static energies this ending would take up more N wherever the film is stable, so a lone fragment here binds to a face that would probably be partly covered. Vibrations are taken on a rigid slab, so by the reduced mass the stretch of a bond to one of its N, other than H's, can be a quarter or more too low. The film is taken to be this form of the crystal, though it may grow in another, or be amorphous.", "method": "Plane-wave PAW DFT in our DFT code. rev-vdW-DF2 made the structures and vibrations, from starts that learned potentials proposed, and r²SCAN+rVV10, optB88-vdW and RPBE are single points on those structures. optB88-vdW is close kin to rev-vdW-DF2, so their agreement shows little, and RPBE has no dispersion, so it binds large fragments too weakly. A star marks what is adsorbed. Each fragment is alone in its cell on a clean face, where a film that grows is crowded and rough. Energies are electronic, with no zero-point energy unless they say so. The slab is Mo72N36, with its lowest 72 atoms held, in a cell of 1.08 nm² by 27.5 Å, with a dipole correction. Its k-mesh is 2×2 shifted for structures and 3×3 shifted for energies, which are extrapolated from a Gaussian smearing of 0.2 eV. Each energy had a search for lower electronic states. rev-vdW-DF2's also tested for a magnet, and the other methods have spin only where it found one. Wavenumbers are with the slab held still, so by the reduced mass the stretch of a bond to one of its atoms is too low, by up to about half where that atom is much the lighter. Reactants and products are each at their lowest found, and apart, from runs that aren't among those timed here. Atoms count as bonded within 1.22 times the sum of their covalent radii plus 0.1 Å, and hollows of different stacking aren't told apart.", "search": "The learned potential PET-MAD began 18 scans and 40 guesses with the bonds half made, and refined the lowest, which it also tried at 24 other places. Another learned potential climbed from 32 copies of the lowest tops. A second search began from a low pose of Mo(NH3)I2* that DFT had relaxed, and DFT also tried pulling that apart. DFT tried 3 of the lowest paths, and a lower one may exist. Moves between sites and conformers are taken to be faster than the step. One calculator jumped between all these structures, which is the likely cause of any warning on its trajectory's energy.", "known_errors": ["Against 15 barriers of small molecules on Ru, Rh, Ir and NiAl, derived from measurements (three are those of functionals that match molecular beams, one of them RPBE), the mean absolute error was 0.41 eV (46% of the mean size) in rev-vdW-DF2, 0.50 (55%) in r²SCAN+rVV10, 0.35 (39%) in optB88-vdW and 0.16 (18%) in RPBE. On average rev-vdW-DF2 put the 7 from the gas 0.56 eV (77%) too low, the 5 splittings on the surface 0.29 eV (31%) too low and the 3 recombinations 0.28 eV (22%) too high. In rev-vdW-DF2, 29 differences between them of over 0.2 eV (0.87 on average) were 58% off, and 86% had the right sign. So rev-vdW-DF2 missed our pass mark (0.2 eV and 25%, with differences under 50% off and 85% right in sign). RPBE met it. Trends between faces are barely tested. No measured case had a halogen, a precursor or a large ligand, or was on Mo or a silicide.", "In all 26 whole reactions that were checked against tabulated enthalpies (of metal halides, carbonyls and RuO₄), all four methods put the way from the gaseous precursor to the film too far uphill, by a mean 1.6 to 1.9 eV a molecule (47% to 57% of the mean size). Their spread doesn't show this error, and how it's shared among the steps is unknown.", "A random 162 steps were searched again on PET-MAD alone, about three times as hard and from another seed. In rev-vdW-DF2 its top was over 0.1 eV lower (about 14% of a typical barrier) in 24, and that much higher in 11. Only 10 of the lower ones were converged saddles that lead to the products, and those were at most 0.5 eV lower.", "As a test of the program alone, VASP made r²SCAN+rVV10 single points on the same structures for 1099 steps of smaller fragments without spin. Its barriers differed from our DFT code's by a mean 0.004 eV (0.6% of their mean size), and by at most 0.03."], "outcome": "The top is a saddle that was converged on DFT's forces, with a negative curvature along its mode. DFT relaxations from its two sides gave the structures before and after it. Those could stop at 0.05 eV/Å, so either may be a shelf and no true minimum.", "top_above_the_reactants_eV": {"rev-vdW-DF2": 0.69, "r²SCAN+rVV10": 0.7, "optB88-vdW": 0.74, "RPBE": 0.67, "range": "0.07 eV, 10% of their mean size (0.05 eV without RPBE)"}, "reaction_energy_eV": {"rev-vdW-DF2": -0.11, "r²SCAN+rVV10": -0.08, "optB88-vdW": -0.11, "RPBE": -0.04, "range": "0.07 eV, of values near zero (0.03 eV without RPBE)", "signs": "agree"}, "rates": {"about": "By transition-state theory, at kT/h over the highest in free energy of the top and the two sides, with no tunnelling, diffusion or count of equivalent paths. Where two fragments meet, a constant is per site, and is to be multiplied by both coverages. The adsorbate's atoms vibrate harmonically on a rigid slab, with imaginary modes and those under 50 cm⁻¹ raised to that, which understates the entropy of what is loosely bound.", "°C": [200, 300, 400], "forward": {"rev-vdW-DF2_zero_point_change_to_the_top_eV": -0.05, "rev-vdW-DF2_prefactor_over_the_top_at_300_°C_per_s": "1.9e+13", "log10_rate_constant_per_s": {"rev-vdW-DF2": [6.5, 7.7, 8.6], "r²SCAN+rVV10": [6.3, 7.6, 8.5], "optB88-vdW": [6.0, 7.3, 8.2], "RPBE": [6.7, 7.9, 8.7], "range": [0.7, 0.6, 0.5], "range_without_RPBE": [0.5, 0.4, 0.4]}}, "backward": {"rev-vdW-DF2_zero_point_change_to_the_top_eV": -0.05, "rev-vdW-DF2_prefactor_over_the_top_at_300_°C_per_s": "8.2e+12", "log10_rate_constant_per_s": {"rev-vdW-DF2": [4.9, 6.4, 7.4], "r²SCAN+rVV10": [5.0, 6.5, 7.4], "optB88-vdW": [4.4, 5.9, 7.0], "RPBE": [5.8, 7.1, 8.0], "range": [1.4, 1.2, 1.0], "range_without_RPBE": [0.6, 0.6, 0.4]}}}, "in_rev-vdW-DF2": {"apart": {"Mo(NH3)I2*": "Mo to 3 Mo and 1 N; I to 1 Mo; I to 2 Mo", "MoI2*": "Mo to 3 Mo and 1 N; I to 2 Mo; I to 1 Mo", "NH3*": "N to 1 Mo"}, "along_the_path": {"before": {"eV_against_the_top_on_the_structures_mesh": -0.37, "parting_Mo1–N4_Å": 2.28, "bonded": "Mo to 4 Mo; I to 1 Mo (×2)"}, "top": {"eV_against_the_top_on_the_structures_mesh": 0.0, "parting_Mo1–N4_Å": 2.51, "bonded": "Mo to 5 Mo; I to 1 Mo (×2)"}, "after": {"eV_against_the_top_on_the_structures_mesh": -0.47, "parting_Mo1–N4_Å": 3.08, "bonded": "Mo to 5 Mo; I to 1 Mo (×2); N to 1 Mo"}}, "at_the_top": {"bonds_to_the_slab_Å": {"Mo1–Mo(s)": [2.46, 2.62, 2.64, 2.66, 3.28], "I2–Mo(s)": [2.85], "I3–Mo(s)": [2.85]}, "own_bonds_Å": {"Mo1–I2": 2.87, "Mo1–I3": 2.87, "Mo1–N4": 2.51, "N4–H5": 1.03, "N4–H6": 1.03, "N4–H7": 1.03}, "bader_charge_e": -0.41, "bader_charges_e": {"Mo1": 0.46, "I2": -0.45, "I3": -0.45, "N4": -1.08, "H5": 0.38, "H6": 0.38, "H7": 0.35}, "work_function_eV": {"clean": 4.15, "with_it": 4.04}, "d_band_centre_of_the_bonded_atoms_when_clean_eV": -0.33, "largest_move_of_a_slab_atom_Å": 0.14, "wavenumbers_cm-1": "124i 35 40 43 61 70 92 110 127 138 161 166 224 486 518 1142 1568 1575 3219 3345 3413", "structure_Å": "Mo1 0.00 0.00 1.22; I2 1.52 2.01 2.58; I3 -2.06 -1.47 2.58; N4 1.45 -1.53 2.58; H5 0.81 -2.18 3.06; H6 1.88 -0.91 3.27; H7 2.21 -2.11 2.18; Mo(s) -0.08 0.11 -2.06; Mo(s) -1.64 -1.41 -0.24; Mo(s) 1.45 1.65 -0.24; Mo(s) -1.55 1.60 -0.24; Mo(s) 1.41 -1.39 -0.23"}}, "doubts": ["Some of these results are doubtful; see the notes after them."], "notes_on_the_results": {"doubts": ["MoI2* had the program's warning on its electronic state: density in vacuum.", "NH3* had the program's warning on its electronic state: density in vacuum."]}, "run_times": ["a search for a fragment's poses with the learned potential PET-MAD (115 atoms): 729 s on 16 vCPUs (Intel Xeon).", "a search for a step's saddles with the learned potential PET-MAD, 2 runs (115 atoms): 1,546 to 2,143 s each on 16 vCPUs (AMD EPYC).", "rev-vdW-DF2 search for a saddle and its ends in our DFT code, with the learned potential PET-MAD choosing the steps, 4 runs (115 atoms): 788 to 2,571 s each on 16 vCPUs (AMD EPYC, Intel Xeon).", "rev-vdW-DF2 relaxation of a slab in our DFT code (108 atoms): 56 s on 16 vCPUs (AMD EPYC).", "rev-vdW-DF2 single point on a slab in our DFT code, with a search for lower electronic states, 3 runs (108 to 115 atoms): 31 to 1,487 s each on 16 vCPUs (AMD EPYC, Intel Xeon).", "r²SCAN+rVV10 single point on a slab in our DFT code, with a search for lower electronic states, 2 runs (108 to 115 atoms): 227 to 371 s each on 16 vCPUs (AMD EPYC).", "optB88-vdW single point on a slab in our DFT code, with a search for lower electronic states, 2 runs (108 to 115 atoms): 80 to 95 s each on 16 vCPUs (AMD EPYC, Intel Xeon).", "RPBE single point on a slab in our DFT code, with a search for lower electronic states, 2 runs (108 to 115 atoms): 122 to 205 s each on 16 vCPUs (Intel Xeon).", "searches for saddles and their ends with a learned potential, and not DFT (115 atoms): 37 s on one shared H100.", "rev-vdW-DF2 force constants of an adsorbate by finite differences in our DFT code, 2 runs (115 atoms): 421 to 530 s each on 16 vCPUs (AMD EPYC)."]}